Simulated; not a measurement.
{"formula": "MgZrO3", "space_group": "R3c", "property": "surface energy and band edges", "of": {"face": "(1 0 -1 4)", "terminations": ["half a plane of O, with O at 0.84 Å and Mg at 1.18 Å beneath it as cut", "half a plane of O, with O at 0.85 Å and Zr at 1.20 Å beneath it as cut"]}, "method": {"name": "r²SCAN on a slab", "program": "dft"}, "notes": ["The cut leaves half of one plane on each side, and a face that ends in a whole plane can have very different values.", "The cut breaks 9.8 Mg–O (2.05 to 2.19 Å) and 9.8 Zr–O (2.04 to 2.20 Å) bonds per nm², for the two new faces together.", "The slab's two sides differ, so its energy and stress are their means, and any pair of numbers is in the order of the terminations.", "The slab is bare and stoichiometric. A learned potential (PET-OMat) chose its cut.", "The remaining notes are on the crystal's structure and ground state.", "The gap in r²SCAN is typically 20 to 30% too narrow, by our tests."], "caution": "Some of these results are doubtful; see the notes after them.", "structure": {"cell": {"a": 5.288, "c": 14.237}, "sites": [["Mg", "6a", 0, 0, 0], ["Zr", "6a", 0, 0, 0.2119], ["O", "18b", 0.0326, 0.3642, 0.2724]], "relaxed_in": "r²SCAN", "starting_structure": "a calculated one from the Alexandria database", "slab": {"atoms": 120, "thickness_A": 16.9, "surface_cell": {"a": 7.73, "b": 10.58, "gamma": 90.0}}}, "values": {"mean_surface_energy_J_per_m2": null, "ionisation_energy_eV": null, "electron_affinity_eV": null}, "ground_state": {"method": "r²SCAN", "program": "dft", "energy_above_hull_meV_per_atom": 48, "magnetic_order": "none"}, "notes_on_the_results": {"notes": ["As cut, the slab has an electric field inside, from a polar cut or from charge that passes between its sides, and it wasn't relaxed. Another termination of this face needn't have one. Such a field tilts a slab's levels, and makes its energy depend on its thickness. So its figures are unreliable, and none is given as a value.", "The remaining notes are on the crystal's structure and ground state.", "Learned potentials relaxed some other structures of this formula and put them higher, and DFT didn't calculate them, so one may still be lower."], "on_the_method": {"known_error": "None applies, since it gives no value."}}, "run_times": {"this_property": ["The learned potential PET-OMat, first guess at the structure, which DFT may not use (10 atoms): 12 s on 4 vCPUs (AMD EPYC).", "The learned potential PET-OMat, screening and relaxations of candidate slabs, 5 runs (at most 128 atoms): from 67 s (1 face) to 6.2 min (13 faces) on 16 vCPUs, summing to 13 min.", "r²SCAN relaxation in a fixed cell, 2 runs (9 k-points, cell with vacuum): 2.8 min (40 atoms, 6 steps) and 4.4 min (60 atoms, 7 steps) on 4 vCPUs.", "r²SCAN relaxation in a fixed cell (40 atoms, 9 k-points, cell with vacuum, 5 steps): 4 s on one H100 GPU.", "r²SCAN single point, 10 runs: from 6 s (10 atoms, 96 k-points) to 4.8 min (20 atoms, 1,008 k-points) on 4 vCPUs, summing to 17 min.", "r²SCAN single point, 2 runs (cell with vacuum): 23 s (50 atoms, 16 k-points) and 4.9 min (120 atoms, 42 k-points) on 16 vCPUs (AMD EPYC).", "r²SCAN single point with band energies (60 atoms, 12 k-points, bands at 29 k-points, cell with vacuum): 5 s on one H100 GPU.", "r²SCAN single point with band energies (10 atoms, 4×4×4 k-mesh, bands at 1 k-point): 4 s on 4 vCPUs (AMD EPYC).", "HSE06 single point with band energies (10 atoms, 4×4×4 k-mesh, bands at 5 k-points): 12 s on 16 vCPUs (AMD EPYC).", "r²SCAN single point, 5 runs: from 10 s (10 atoms, 96 k-points) to 22 s (40 atoms, 6 k-points, cell with vacuum) on 4 vCPUs (AMD EPYC), summing to 83 s.", "r²SCAN single point, 10 runs: from 24 s (50 atoms, 16 k-points, cell with vacuum) to 5.1 min (100 atoms, 60 k-points, cell with vacuum) on 16 vCPUs (AMD EPYC), summing to 13 min.", "HSE06 single point, 2 runs (40 atoms, 6 k-points, cell with vacuum): 49 to 65 s each on 16 vCPUs (AMD EPYC).", "r²SCAN relaxation in a fixed cell (60 atoms, 9 k-points, cell with vacuum, 5 steps): 25 s on 16 vCPUs (AMD EPYC).", "r²SCAN single point with band energies (60 atoms, 12 k-points, bands at 29 k-points, cell with vacuum): 58 s on 16 vCPUs (AMD EPYC).", "Together these used 11 vCPU-hours and 8 s of an H100.", "These runs were for 7 cuts of its faces together."]}}